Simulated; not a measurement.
{"formula": "SrCl2·6H2O", "space_group": "P321", "property": "refractive index and optical absorption", "method": {"name": "r²SCAN+rVV10 by independent particles, moved to HSE06's gap, without excitons, local fields, phonons or spin–orbit coupling", "program": "dft", "known_error": "In our tests on 54 crystals with direct gaps over 1.2 eV, it missed the refractive index measured below the gap by 3% on average, while Abbe numbers were about a quarter too high, and absorption near the edge was often only half the measured."}, "notes": ["Local fields would lower the index and the absorption most for light polarised perpendicular to its chains.", "The onsets share the error of HSE06's gap. In our tests on 19 crystals other than halides to which it gave over 6 eV, HSE06 missed the measured gap, mostly an edge of absorption, by 0.65 eV on average, and was usually too narrow.", "The remaining notes are on the crystal's structure and ground state.", "The gap in r²SCAN+rVV10 is typically 20 to 30% too narrow, by our tests."], "values": {"refractive_index_at_long_wavelengths": 1.55, "electronic_permittivity": 2.39, "refractive_index_at_589_nm": 1.56, "refractive_index_at_589_nm_by_polarisation": {"across c": 1.58, "along c": 1.53}, "birefringence_at_long_wavelengths": 0.049, "birefringence_at_589_nm": 0.05, "abbe_number": 61, "onset_of_direct_absorption_at_1_per_μm_eV": 6.59, "onset_above_band_gap_eV": 0.09, "onset_of_direct_absorption_at_10_per_μm_eV": 7.44, "direct_absorption_at_589_nm_per_μm": 0, "efficiency_of_an_ideal_solar_cell_0.5_μm_thick_by_direct_absorption_percent": 0.0}, "measured": ["The measured refractive index is 1.487, for light polarised along c, by oil immersion, on grains (Swanson et al., NBS Circular 539, 1955).", "The measured refractive index is 1.536, for light polarised in the basal plane, by oil immersion, on grains (Swanson et al., NBS Circular 539, 1955).", "An index that is measured with visible or near-infrared light lies above its long-wavelength limit, and the more so the nearer the light is to the gap.", "Measured: refractive index 1.5364 (at 589 nm).", "Measured: refractive index 1.5356 (trigonal, at 589 nm, in the basal plane).", "Measured: refractive index 1.4857 (at 589 nm, along c).", "Measured: refractive index 1.536 (trigonal, at 589 nm, in the basal plane).", "Measured: refractive index 1.487 (at 589 nm, along c, 298 K)."], "structure": {"cell": {"a": 7.886, "c": 4.013}, "sites": [["Sr", "1a", 0, 0, 0], ["O", "3e", 0.3245, 0, 0], ["O", "3f", 0.7768, 0, 0.5], ["H", "6g", 0.0981, 0.4472, 0.0998], ["H", "6g", 0.1129, 0.7576, 0.5185], ["Cl", "2d", "1/3", "2/3", 0.4273]], "relaxed_in": "r²SCAN+rVV10", "starting_structure": "a measured one from the Crystallography Open Database"}, "ground_state": {"method": "r²SCAN+rVV10", "program": "dft", "energy_above_hull_meV_per_atom": 0, "magnetic_order": "none"}, "notes_on_the_results": {"notes": ["Every transition is moved up by 0.98 eV, which makes the least direct gap 6.50 eV, as in HSE06. That is also its band gap.", "The transition across r²SCAN+rVV10's least direct gap, at Γ, is allowed: its Kane energy 2|p|²/m is 1.65 eV, as a mean over polarisations (0.00 across c and 4.9 along c).", "Some polarisation reaches 1 per μm at 6.51 eV, and at 6.98 eV all of them do, a spread of 0.47 eV. By axis, it is first reached at 6.98 eV across c and 6.51 eV along c.", "Up to 14 eV, the mean ε₂, smoothed, has peaks of 2.5 at 9.5 eV, 3.1 at 10.3 eV and 3.4 at 12.7 eV."]}, "run_times": {"this_property": ["HSE06 single point with band energies (21 atoms, 36 k-points, bands at 3 k-points): 21 s on 16 vCPUs (AMD EPYC).", "r²SCAN+rVV10 single point with independent-particle optics, 2 runs (21 atoms, 84 k-points): 14 s (1 k-point for the optics, 43 empty bands) and 3.4 min (61 empty bands) on 4 vCPUs (AMD EPYC).", "Together these used 20 vCPU-minutes."]}}